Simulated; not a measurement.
{"formula": "Y2IrAl4Ge2", "space_group": "I4/mmm", "property": "relaxed structure and formation energy", "method": {"name": "r²SCAN", "program": "dft", "known_error": "On alloys and other crystals with few anions or none in our tests, it missed measured formation enthalpies by 0.05 eV per atom and volumes by 1.5% on average. Its competing phases and elements may have used one too. Put on one zero, their energies agreed within 0.13 meV per atom in nine of ten, but about one magnetic run in fifty ended in another state."}, "notes": ["A learned potential took the relaxation's first steps, and DFT finished it. No distortion of lower symmetry was looked for, except any that an order of spins or orbitals brings, so the crystal may be unstable against one.", "The values with spin–orbit coupling rest on a further run, with no atom moved. All the others leave it out.", "The hull is built from a list of measured and predicted phases of these elements, in the same method. Most of those were relaxed by a learned potential and then loosely by DFT, which in a few left the potential's cell as it was.", "In our tests the cohesive energies of 22 transition metals missed by 0.4 eV per atom on average, and a compound carries its elements' errors in proportion.", "The states at the Fermi level are averaged over about 0.1 eV.", "The formation energy is relative to hcp Y (ferromagnetic in r²SCAN, unlike the real metal; the moments lower that metal by about 40 meV per Y atom), fcc Ir, fcc Al and diamond Ge.", "Our list of phases has no other structure of this formula, so none was compared."], "structure": {"cell": {"a": 4.205, "c": 19.559}, "sites": [["Y", "4e", 0, 0, 0.1845], ["Ir", "2a", 0, 0, 0], ["Al", "8g", 0, 0.5, 0.0683], ["Ge", "4e", 0, 0, 0.3362]], "relaxed_in": "r²SCAN", "before_relaxation": {"source": "a guess, made by putting other elements into another crystal's structure, and relaxing or resizing it with learned potentials", "space_group": "I4/mmm", "cell": {"a": 4.197, "c": 19.671}, "sites": [["Y", "4e", 0, 0, 0.1848], ["Ir", "2a", 0, 0, 0], ["Al", "8g", 0, 0.5, 0.0681], ["Ge", "4e", 0, 0, 0.337]]}}, "values": {"formation_energy_eV_per_atom": -0.858, "energy_above_hull_meV_per_atom": 0, "cohesive_energy_eV_per_atom": 5.02, "band_gap_eV": 0.0, "states_at_fermi_level_per_eV_per_atom": 0.21, "unenhanced_sommerfeld_coefficient_mJ_per_K2_per_mol_of_atoms": 0.49, "density_g_per_cm3": 5.98, "volume_Å3_per_atom": 19.22, "magnetic_order": "none", "formation_energy_with_spin_orbit_eV_per_atom": -0.855, "band_gap_with_spin_orbit_eV": 0.0, "states_at_fermi_level_with_spin_orbit_per_eV_per_atom": 0.21, "dimensions_of_bonding": 3, "is_polar": false, "nearest_neighbours_Å": {"Ir–Al": 2.49, "Al–Ge": 2.81, "Y–Ge": 2.97}, "neighbours": {"Y": "5 Ge (1 at 2.97 and 4 at 3.00 Å) and 4 Al at 3.10 Å", "Ir": "8 Al at 2.49 Å [cube]", "Al": "2 Ir at 2.49 Å, 5 Al (1 at 2.67 and 4 at 2.97 Å), 2 Ge at 2.81 Å and 2 Y at 3.10 Å", "Ge": "4 Al at 2.81 Å and 5 Y (1 at 2.97 and 4 at 3.00 Å)"}, "shortest_distances_of_other_pairs_Å": {"Y–Ir": 3.61, "Y–Y": 3.93}, "lowest_mixture_of_other_formulas": [{"formula": "Y2Ir3Al9", "space_group": "Cmcm", "share_of_atoms": 0.444, "formation_energy_eV_per_atom": -0.941, "structure_is_from": "the Materials Project"}, {"formula": "Y3Al2Ge4", "space_group": "C2/m", "share_of_atoms": 0.429, "formation_energy_eV_per_atom": -0.73, "structure_is_from": "Alexandria"}, {"formula": "YIrAl4Ge2", "space_group": "R-3m", "share_of_atoms": 0.127, "formation_energy_eV_per_atom": -0.691, "structure_is_by_analogy": true}], "energy_above_that_mixture_meV_per_atom": -38}, "notes_on_the_results": {"notes": ["The relaxed crystal is itself among the listed phases, one built by analogy with a form of Gd₂CoAl₄Ge₂.", "No lower state came from starting with parallel spins."]}, "run_times": {"relaxation_and_ground_state": ["The learned potential PET-MAD, first guess at the structure, which DFT may not use (9 atoms): 14 s on 4 vCPUs (Intel Xeon).", "r²SCAN single point, 5 runs (9 atoms): from 8 s (243 k-points, light settings) to 15 s (576 k-points) on 4 vCPUs, summing to 57 s.", "r²SCAN relaxation (9 atoms, 243 k-points, 5 steps): 15 s on 4 vCPUs (AMD EPYC).", "r²SCAN relaxation (9 atoms, 576 k-points, 4 steps): 11 s on 16 vCPUs (AMD EPYC).", "r²SCAN single point with band energies (9 atoms, 256 k-points, bands at 157 k-points): 9 s on 16 vCPUs (AMD EPYC).", "r²SCAN single point with density of states (9 atoms, 147 k-points, 1,176-point k-mesh for the density of states): 19 s on 4 vCPUs (AMD EPYC).", "r²SCAN+SOC single point with density of states (9 atoms, 147 k-points, 1,176-point k-mesh for the density of states): 18 s on 16 vCPUs (AMD EPYC).", "Together these used 17 vCPU-minutes."]}}